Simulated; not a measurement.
{"formula": "FeVCl6", "space_group": "C2/c", "property": "orbital make-up of the electronic states", "method": {"name": "r²SCAN+U+rVV10 (U = 2.5 eV on Fe and 1 eV on V), with Löwdin's projections of the states", "program": "our DFT code", "known_error": "In our tests on eleven compounds of Cr to Ni, VASP's U, which acts on other orbitals than our DFT code's, gave the d states 1 to 9 points more of the valence edge, in one made the lowest empty state another band's, and moved the d states' centre up by up to 0.4 eV and the anion's p down by up to 0.6 in the five where those were compared, while another choice of orbitals often changes a share by 10 to 60% of itself."}, "notes": ["Our DFT code projects the states on free atoms' orbitals, made orthogonal by Löwdin's method, and our own script averages over energy, so counts and shares are approximate.", "A shell's centre is the mean energy of the middle 80% of its filled states, over all its element's atoms, and its marks are the means around their 10% and 90% points. Its count includes its share of the bonds, so a formally empty shell has one too.", "Energies are from the valence-band top, and states are counted down to −12 eV, or −17 for V 3d and Cl 3p. A shell may have gaps between its marks, so its centre is a mean and needn't be a level. Weight in a distant band can pull a mark far out, and the centre too.", "The U lowers the filled states of the shell that it acts on and raises the empty ones, so these figures depend on its size.", "The shares of the highest filled and the lowest empty state are means over any states that are degenerate with them. Those within 0.3 eV can differ, since a flatter band nearby can outweigh that state.", "The rest of the states lies in shells that aren't named, such as most elements' outer s, or in no orbital, as between the atoms. Most metals' empty p shells aren't projected on, so their neighbours' counts and shares take in part of that weight.", "The remaining notes are on the crystal's structure and ground state.", "The crystal's structure is within 0.1 Å of space group P-31c.", "In our tests on five chlorides and bromides, the gap in r²SCAN with a U was up to 1.5 eV too narrow.", "r²SCAN+U+rVV10 can choose the wrong magnetic order, or give one to a crystal that really has none.", "With a U, an order of the d orbitals can distort a crystal far more than it really does."], "caution": "The crystal's structure or ground state is in some doubt; see the notes after the results.", "values": {"filled_shells": {"Fe 3d": {"electrons_per_atom": 5.8, "centre_eV": -6.43, "lower_mark_eV": -7.0, "upper_mark_eV": -2.5}, "V 3d": {"electrons_per_atom": 3.4, "centre_eV": -1.86, "lower_mark_eV": -5.2, "upper_mark_eV": 0.0}, "Cl 3p": {"electrons_per_atom": 5.5, "centre_eV": -2.54, "lower_mark_eV": -4.2, "upper_mark_eV": -1.1}}, "shares_within_0.3_eV_of_the_valence_band_top_percent": {"V 3d": 64, "Cl 3p": 33, "Fe 3d": 2, "the rest": 1}, "shares_within_0.3_eV_of_the_conduction_band_bottom_percent": {"V 3d": 62, "Fe 3d": 26, "Cl 3p": 11, "the rest": 2}, "shares_of_the_highest_filled_state_percent": {"V 3d": 60, "Cl 3p": 38, "Fe 3d": 2, "the rest": 1}, "shares_of_the_lowest_empty_state_percent": {"V 3d": 66, "Fe 3d": 26, "Cl 3p": 6, "the rest": 2}}, "structure": {"cell": {"a": 6.077, "b": 10.506, "c": 11.591, "beta": 90.44}, "sites": [["Fe", "4e", 0, 0.0012, 0.25], ["V", "4e", 0, 0.3351, 0.25], ["Cl", "8f", 0.1413, 0.1677, 0.3689], ["Cl", "8f", 0.1772, 0.4889, 0.3675], ["Cl", "8f", 0.1782, 0.1561, 0.8669]], "relaxed_in": "r²SCAN+U+rVV10 (U = 2.5 eV on Fe and 1 eV on V)", "starting_structure": "a calculated one, made by putting other elements into a structure from the Materials Project or the Crystallography Open Database and relaxing it with the learned potential PET-OMat"}, "ground_state": {"method": "r²SCAN+U+rVV10", "program": "our DFT code", "energy_above_hull_meV_per_atom": 0, "magnetic_order": "antiferromagnetic"}, "notes_on_the_results": {"notes": ["The remaining notes are on the crystal's structure and ground state.", "The crystal's relaxation began in space group P-31c with 16 atoms in the primitive cell, and didn't keep that symmetry.", "The electrons with a U may settle in several states, and this is the lowest that a search found in this cell."]}, "run_times": {"this_property": ["Our DFT code, r²SCAN+U+rVV10 single point with density of states (16 atoms, 75 k-points, 605-point k-mesh for the density of states, spin-polarised): 3.4 min on 16 vCPUs (Intel Xeon)."]}}